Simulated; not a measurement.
{"formula": "C12H20N2O", "space_group": "P2_1", "property": "refractive index and optical absorption", "method": {"name": "r²SCAN+rVV10 by independent particles, moved to HSE06's gap, without excitons, local fields, phonons or spin–orbit coupling", "program": "dft", "known_error": "In our tests on three crystals of molecules or rare-gas atoms the refractive index was 6 to 9% too high, partly because their relaxed cells are denser than the measured ones."}, "notes": ["Local fields, which are strong in a molecule or a molecular ion, would lower the index most along its bonds, and can halve the birefringence, though they hardly changed a carbonate's.", "The onsets rest on HSE06's gap, which is too narrow in such crystals, and leave out excitons, which lower a real edge and so take back much of that error, or reverse it. In our two tests, that gap lay 0.3 and 0.4 eV above the measured edge of absorption.", "The remaining notes are on the crystal's structure and ground state.", "In a crystal of molecules, the gap in r²SCAN+rVV10 was typically 35 to 45% narrower than by G₀W₀ in our tests."], "structure": {"cell": {"a": 8.385, "b": 6.308, "c": 10.903, "beta": 104.92}, "sites": [["C", "2a", 0.0069, 0, 0.3314], ["C", "2a", 0.0392, 0.2202, 0.8726], ["C", "2a", 0.0638, 0.6643, 0.244], ["C", "2a", 0.0936, 0.5546, 0.7868], ["C", "2a", 0.0906, 0.8045, 0.3482], ["C", "2a", 0.1178, 0.4168, 0.8895], ["C", "2a", 0.2411, 0.8795, 0.5713], ["C", "2a", 0.3434, 0.1622, 0.1971], ["C", "2a", 0.361, 0.0609, 0.5659], ["C", "2a", 0.4004, 0.1735, 0.6934], ["C", "2a", 0.3926, 0.8616, 0.0611], ["C", "2a", 0.4568, 0.9791, 0.1867], ["H", "2a", 0.0232, 0.1105, 0.4096], ["H", "2a", 0.0572, 0.1099, 0.9514], ["H", "2a", 0.125, 0.5109, 0.2566], ["H", "2a", 0.1521, 0.7094, 0.7992], ["H", "2a", 0.1296, 0.9452, 0.592], ["H", "2a", 0.1959, 0.4622, 0.9809], ["H", "2a", 0.217, 0.1061, 0.1856], ["H", "2a", 0.2821, 0.6338, 0.4556], ["H", "2a", 0.3006, 0.7777, 0.6511], ["H", "2a", 0.2875, 0.2468, 0.7061], ["H", "2a", 0.2726, 0.7904, 0.0582], ["H", "2a", 0.3042, 0.1735, 0.4904], ["H", "2a", 0.3422, 0.2779, 0.1223], ["H", "2a", 0.3844, 0.2417, 0.2887], ["H", "2a", 0.3745, 0.9708, -0.0192], ["H", "2a", 0.3646, 0.7686, 0.2911], ["H", "2a", 0.4397, 0.0537, 0.7685], ["H", "2a", 0.4196, 0.5405, 0.8089], ["H", "2a", 0.4767, 0.737, 0.0475], ["H", "2a", 0.4919, 0.9416, 0.453], ["O", "2a", 0.4897, 0.4827, 0.4557], ["N", "2a", 0.196, 0.7443, 0.4611], ["N", "2a", 0.4756, 0.8398, 0.2983]], "relaxed_in": "r²SCAN+rVV10", "starting_structure": "a measured one from the Crystallography Open Database"}, "values": {"refractive_index_at_long_wavelengths": 1.69, "electronic_permittivity": 2.87, "refractive_index_at_589_nm": 1.73, "refractive_index_at_589_nm_by_polarisation": {"at 19° from a": 1.62, "along b": 1.72, "at 34° from c": 1.84}, "birefringence_at_long_wavelengths": 0.193, "birefringence_at_589_nm": 0.225, "abbe_number": 27, "onset_of_direct_absorption_at_1_per_μm_eV": 4.26, "onset_above_band_gap_eV": 0.03, "onset_of_direct_absorption_at_10_per_μm_eV": 4.38, "direct_absorption_at_589_nm_per_μm": 0, "efficiency_of_an_ideal_solar_cell_0.5_μm_thick_by_direct_absorption_percent": 0.0}, "ground_state": {"method": "r²SCAN+rVV10", "program": "dft", "energy_above_hull_meV_per_atom": 117, "magnetic_order": "none"}, "notes_on_the_results": {"notes": ["Every transition is moved up by 0.84 eV, which makes the least direct gap 4.26 eV, as in HSE06. The band gap in HSE06 is 4.23 eV, and without phonons nothing is absorbed between the two.", "The transition across r²SCAN+rVV10's least direct gap, at Γ, is weak: its Kane energy 2|p|²/m is 0.20 eV, as a mean over polarisations. The first transition at that point whose mean Kane energy is 1 eV or more lies 0.68 eV higher.", "Some polarisation reaches 1 per μm at 4.26 eV, and at 4.40 eV all of them do, a spread of 0.14 eV. The first polarisation lies at 26° from c and the last perpendicular to the bc plane, 67° apart.", "Up to 11 eV, the mean ε₂, smoothed by 0.1 eV, has peaks of 1.5 at 4.5 eV, 3.4 at 5.0 eV, 2.5 at 6.1 eV and 1.9 at 6.6 eV.", "The remaining notes are on the crystal's structure and ground state.", "Its volume ends 9% smaller than in the measured structure from which it began. The calculation leaves out thermal and zero-point expansion."]}, "run_times": {"this_property": ["HSE06 single point with band energies (70 atoms, 12 k-points, bands at 6 k-points): 28 s on 16 vCPUs (AMD EPYC).", "r²SCAN+rVV10 single point with independent-particle optics (70 atoms, 36 k-points, 18-point k-mesh for the optics, 233 bands, k·p interpolation between the k-points): 43 s on 16 vCPUs (Intel Xeon).", "r²SCAN+rVV10 single point with independent-particle optics (70 atoms, 36 k-points, 1 k-point for the optics, 93 empty bands): 40 s on 16 vCPUs (Intel Xeon).", "Together these used 30 vCPU-minutes."]}}